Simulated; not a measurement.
{"formula": "BaCaBi3", "space_group": "Pnna", "property": "relaxed structure and formation energy", "method": {"name": "r²SCAN+rVV10", "program": "dft", "known_error": "On compounds with a large volume per atom in our tests, it missed measured formation enthalpies by 0.06 eV per atom and volumes by 1.7% on average. Its competing phases and elements may have used any of our builds. Put on one zero, their energies agreed within 0.13 meV per atom in nine of ten, but about one magnetic run in fifty ended in another state."}, "notes": ["A learned potential took the relaxation's first steps, and DFT finished it. No distortion of lower symmetry was looked for, except any that an order of spins or orbitals brings, so the crystal may be unstable against one.", "The values with spin–orbit coupling rest on a further run, with no atom moved. All the others leave it out.", "The hull is built from a list of measured and predicted phases of these elements, in the same method. Most of those were relaxed by a learned potential and then loosely by DFT, which in a few left the potential's cell as it was.", "Without spin–orbit coupling, which lowers free atoms of Tl, Pb, Bi and Po, the cohesive energy is too high.", "The states at the Fermi level are averaged over about 0.1 eV.", "A label such as Bi1 counts that element's sites, in the structure's order.", "The formation energy is relative to bcc Ba, fcc Ca and rhombohedral Bi.", "Our list of phases has no other structure of this formula, so none was compared."], "values": {"formation_energy_eV_per_atom": -0.853, "energy_above_hull_meV_per_atom": 12, "cohesive_energy_eV_per_atom": 3.27, "band_gap_eV": 0.0, "states_at_fermi_level_per_eV_per_atom": 0.24, "unenhanced_sommerfeld_coefficient_mJ_per_K2_per_mol_of_atoms": 0.57, "density_g_per_cm3": 7.66, "volume_Å3_per_atom": 34.89, "magnetic_order": "none", "formation_energy_with_spin_orbit_eV_per_atom": -0.847, "band_gap_with_spin_orbit_eV": 0.0, "states_at_fermi_level_with_spin_orbit_per_eV_per_atom": 0.27, "dimensions_of_bonding": 3, "is_polar": false, "nearest_neighbours_Å": {"Bi–Bi": 3.24, "Ca–Bi": 3.27, "Ba–Bi": 3.54}, "neighbours": {"Ba": "10 Bi at 3.54 to 4.18 Å and 2 Ba at 4.37 Å", "Ca": "8 Bi at 3.27 to 3.53 Å", "Bi1": "4 Bi (2 at 3.29 and 2 at 3.54 Å), 4 Ca (2 at 3.43 and 2 at 3.53 Å) and 2 Ba at 3.71 Å", "Bi2": "4 Bi at 3.24 to 3.66 Å, 2 Ca at 3.27 and 3.36 Å and 4 Ba at 3.54 to 4.18 Å"}, "lowest_mixture_of_other_formulas": [{"formula": "BaBi2", "space_group": "P2_1/m", "share_of_atoms": 0.6, "formation_energy_eV_per_atom": -0.817, "structure_is_by_analogy": true}, {"formula": "Ca11Bi10", "space_group": "I4/mmm", "share_of_atoms": 0.35, "formation_energy_eV_per_atom": -0.98, "structure_is_from": "the Materials Project"}, {"formula": "CaBi2", "space_group": "Cmcm", "share_of_atoms": 0.05, "formation_energy_eV_per_atom": -0.641, "structure_is_from": "the Materials Project"}], "energy_above_that_mixture_meV_per_atom": 12}, "structure": {"cell": {"a": 15.205, "b": 6.869, "c": 6.682}, "sites": [["Ba", "4c", 0.25, 0, 0.0478], ["Ca", "4d", 0.501, 0.25, 0.25], ["Bi", "4d", 0.0528, 0.25, 0.25], ["Bi", "8e", 0.1463, 0.5525, 0.9336]], "relaxed_in": "r²SCAN+rVV10", "before_relaxation": {"source": "a calculated one from the Alexandria database", "space_group": "Pnna", "cell": {"a": 15.404, "b": 6.958, "c": 6.754}, "sites": [["Ba", "4c", 0.25, 0, 0.0494], ["Ca", "4d", 0.5008, 0.25, 0.25], ["Bi", "4d", 0.0504, 0.25, 0.25], ["Bi", "8e", 0.1463, 0.5529, 0.9324]]}}, "notes_on_the_results": {"notes": ["The relaxed crystal is itself among the listed phases, one from Alexandria.", "No moments survive from a start with parallel spins.", "Its electrons could fill whole bands, but these overlap the next by at least 0.82 eV."]}, "run_times": {"relaxation_and_ground_state": ["The learned potential PET-MAD, first guess at the structure, which DFT may not use (20 atoms): 13 s on 4 vCPUs (Intel Xeon).", "r²SCAN+rVV10 single point, 4 runs (20 atoms): from 23 s (48 k-points, light settings) to 50 s (48 k-points, spin-polarised, light settings) on 4 vCPUs, summing to 2.5 min.", "r²SCAN+rVV10 relaxation (20 atoms, 60 k-points, 7 steps): 20 s on 16 vCPUs (AMD EPYC).", "r²SCAN+rVV10 single point with band energies (20 atoms, 64 k-points, bands at 94 k-points): 27 s on 16 vCPUs (AMD EPYC).", "r²SCAN+rVV10 single point with density of states (20 atoms, 36 k-points, 288-point k-mesh for the density of states): 4 s on one H100 GPU.", "r²SCAN+rVV10+SOC single point with density of states (20 atoms, 36 k-points, 288-point k-mesh for the density of states): 2.3 min on 16 vCPUs (AMD EPYC).", "Together these used 60 vCPU-minutes and 4 s of an H100."]}}